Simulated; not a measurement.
{"material": "amorphous Si₀.₉Al₀.₁O₁.₉₅ on InGaAs₂", "family": "amorphous insulators on silicon, germanium and other cubic channels", "design": {"channel": "InGaAs2", "host": "Si", "guest": "Al", "share": 0.1, "nitrogen": 0}, "what": "one cell of amorphous Si₀.₉Al₀.₁O₁.₉₅", "formula": "Al4O78Si36", "method": "Quenched from the melt with the learned potential PET-MAD, which also gave the vibrations, and relaxed with its cell in r²SCAN (our DFT code). The gap with vibrations is from one snapshot, so its difference from the gap at rest is noisy. A gap is at Γ. It passes over one filled level for every 20 anions, and up to as many empty ones that are spread over fewer than ten atoms. The optical permittivity is from r²SCAN in VASP.", "check_against_measurements": {"summary": "This method failed its check, against internal photoemission from one group on 12 channels and photoemission from seven groups on silicon. Between channels, a change in the insulator's conduction edge over the channel's valence edge was 0.68 eV off (root mean square), where 0.5 was allowed and predicting no change gives 0.70. A change of insulator was 0.69 eV off for electrons, against 0.64, and 0.87 for holes, against 0.92. Without silica, both were about twice as far off as predicting no change. Against internal photoemission, the conduction edges of insulators other than silica lay 0.5 eV too low on silicon, on average, and 0.5 eV too high on germanium. Barriers for holes were 0.7 eV too high on average, and Al₂O₃'s and HfO₂'s on silicon 0.9 to 2.3 eV too high. Nine of the alloy channels weren't compared, SiGe among them. The channel's gap, which the barrier for electrons subtracts, is unchecked, as are the density, the permittivity and the bonds.", "properties": {}}, "caveats": ["By our own rule, a cell is partly crystallised if its cations' strongest Bragg peak is over half a perfect crystal's. Glassy ones have 0.15 to 0.4 of it, and some lie between.", "The hybrid's gaps of these glasses can miss those of real films by about 2 eV either way. Silica's is 9.9 eV against a measured 8.9 (Afanas'ev and Stesmans, 2000)."], "quench_ps": 13.8, "partly_crystallised": false, "density_g_cm3": 2.254, "optical_permittivity_zz": 2.153, "gap_ev": {"r2scan": 5.466, "hse06": 6.598, "dielectric_dependent_pbe0": 9.6, "dielectric_dependent_pbe0_with_vibrations": 9.193}, "cations": {"Al": {"anions_around": 3.75, "median_bond_angstrom": 1.722}, "Si": {"anions_around": 4.0, "median_bond_angstrom": 1.621}}, "largest_force_left_ev_angstrom": 0.036, "structure_from_learned_potential": {"lattice_angstrom": [[12.012, 0.0, 0.0], [0.0, 12.012, 0.0], [0.0, 0.0, 12.012]], "sites_fractional": [["Si", 0.1718, 0.983, 0.3739], ["O", 0.6825, 0.7418, 0.7566], ["Si", 0.0012, 0.6047, 0.9839], ["O", 0.5071, 0.0587, 0.3982], ["O", 0.2799, 0.7654, 0.1807], ["O", 0.6605, 0.5686, 0.6123], ["O", 0.2598, 0.3948, 0.8756], ["Si", 0.1233, 0.3291, 0.1736], ["O", 0.5184, 0.2796, 0.7654], ["Al", 0.6368, 0.3911, 0.0381], ["O", 0.2717, 0.5652, 0.7127], ["O", 0.2433, 0.0674, 0.2952], ["O", 0.6123, 0.9449, 0.6996], ["O", 0.8535, 0.6536, 0.683], ["Si", 0.7693, 0.0609, 0.2459], ["O", 0.9382, 0.0992, 0.5124], ["O", 0.0778, 0.2585, 0.8787], ["O", 0.5296, 0.4856, 0.022], ["O", 0.2096, 0.7006, 0.555], ["O", 0.7726, 0.7131, 0.4117], ["O", 0.231, 0.8613, 0.3713], ["O", 0.1228, 0.5455, 0.9728], ["O", 0.9541, 0.7741, 0.3118], ["O", 0.8956, 0.5595, 0.3092], ["O", 0.8779, 0.349, 0.8843], ["Si", 0.0513, 0.8567, 0.9957], ["Si", 0.2011, 0.2802, 0.9208], ["O", 0.7721, 0.1109, 0.372], ["Si", 0.2453, 0.8623, 0.8387], ["Si", 0.9427, 0.5799, 0.6176], ["Si", 0.4795, 0.1842, 0.4376], ["O", 0.433, 0.4377, 0.2555], ["Si", 0.323, 0.0958, 0.8074], ["O", 0.4823, 0.873, 0.2817], ["O", 0.9613, 0.6338, 0.4949], ["O", 0.3306, 0.5586, 0.0247], ["Si", 0.5687, 0.9651, 0.3226], ["Si", 0.3444, 0.5043, 0.6153], ["O", 0.5447, 0.276, 0.3643], ["O", 0.6537, 0.1164, 0.8216], ["O", 0.1839, 0.7696, 0.76], ["Si", 0.2355, 0.6191, 0.4513], ["Si", 0.8682, 0.1804, 0.4356], ["O", 0.3741, 0.8275, 0.8495], ["Si", 0.8439, 0.327, 0.6358], ["O", 0.0317, 0.8716, 0.1279], ["O", 0.1977, 0.3507, 0.0528], ["O", 0.4344, 0.8783, 0.0552], ["Si", 0.4752, 0.8279, 0.9405], ["O", 0.3775, 0.379, 0.6364], ["Al", 0.4218, 0.8036, 0.1733], ["O", 0.6652, 0.9059, 0.3961], ["O", 0.1807, 0.8677, 0.9573], ["Al", 0.0416, 0.0382, 0.5824], ["Si", 0.6974, 0.8054, 0.476], ["Si", 0.4309, 0.2603, 0.6674], ["Si", 0.2432, 0.7475, 0.3037], ["Si", 0.1795, 0.6606, 0.6819], ["Si", 0.9495, 0.2499, 0.8311], ["O", 0.9418, 0.2348, 0.335], ["O", 0.5965, 0.3188, 0.1565], ["Si", 0.5744, 0.0084, 0.813], ["Si", 0.7282, 0.6191, 0.7191], ["Si", 0.2361, 0.4794, 0.9797], ["O", 0.3247, 0.1827, 0.7043], ["O", 0.3455, 0.2074, 0.422], ["O", 0.3448, 0.6624, 0.3692], ["O", 0.6415, 0.0253, 0.2229], ["O", 0.012, 0.734, 0.9608], ["O", 0.851, 0.9537, 0.2295], ["O", 0.4478, 0.0535, 0.8244], ["O", 0.9508, 0.5831, 0.1058], ["O", 0.4467, 0.5867, 0.5922], ["O", 0.5006, 0.2015, 0.5687], ["O", 0.1574, 0.0177, 0.5027], ["O", 0.9206, 0.5535, 0.893], ["O", 0.2001, 0.2802, 0.2685], ["O", 0.8688, 0.381, 0.1897], ["Si", 0.4966, 0.3183, 0.2427], ["O", 0.7684, 0.8514, 0.5814], ["O", 0.0616, 0.5954, 0.6809], ["Si", 0.6448, 0.2519, 0.8059], ["Si", 0.4638, 0.5946, 0.0414], ["O", 0.5797, 0.9054, 0.9019], ["O", 0.8187, 0.1604, 0.1658], ["O", 0.9005, 0.1267, 0.8534], ["O", 0.2432, 0.9891, 0.7875], ["O", 0.7304, 0.5199, 0.8101], ["O", 0.6588, 0.3071, 0.9235], ["O", 0.4711, 0.6531, 0.1706], ["O", 0.2658, 0.4994, 0.5004], ["O", 0.8907, 0.4543, 0.619], ["O", 0.7573, 0.4732, 0.0241], ["O", 0.8152, 0.9263, 0.7829], ["O", 0.9786, 0.9448, 0.9271], ["O", 0.8195, 0.2792, 0.5129], ["Si", 0.5635, 0.6143, 0.5292], ["Si", 0.9687, 0.8914, 0.246], ["O", 0.7341, 0.2985, 0.7111], ["O", 0.3991, 0.222, 0.2125], ["O", 0.1517, 0.6548, 0.3491], ["O", 0.0489, 0.971, 0.319], ["Si", 0.7212, 0.8639, 0.7076], ["O", 0.5836, 0.7479, 0.5207], ["Si", 0.8147, 0.4694, 0.9055], ["Si", 0.9078, 0.2528, 0.2051], ["Si", 0.9426, 0.4932, 0.2043], ["Al", 0.4595, 0.5712, 0.3007], ["O", 0.0127, 0.9967, 0.7137], ["O", 0.9506, 0.2656, 0.6964], ["O", 0.026, 0.2441, 0.1355], ["O", 0.2759, 0.1705, 0.9144], ["Si", 0.8973, 0.6727, 0.3817], ["O", 0.5573, 0.5667, 0.4049], ["O", 0.5015, 0.6953, 0.9599], ["Si", 0.9248, 0.9981, 0.8159], ["Si", 0.2976, 0.1914, 0.297], ["O", 0.0724, 0.4463, 0.213]]}, "structure_after_r2scan": {"lattice_angstrom": [[12.082, -0.182, 0.201], [-0.182, 11.769, -0.078], [0.201, -0.078, 12.272]], "sites_fractional": [["Si", 0.1691, 0.9841, 0.3706], ["O", 0.6781, 0.7406, 0.7522], ["Si", 0.0042, 0.6045, 0.9843], ["O", 0.5013, 0.0576, 0.3994], ["O", 0.2765, 0.755, 0.1869], ["O", 0.6567, 0.5613, 0.6147], ["O", 0.2614, 0.399, 0.8755], ["Si", 0.1259, 0.3257, 0.1724], ["O", 0.5221, 0.2789, 0.7572], ["Al", 0.6387, 0.3948, 0.0357], ["O", 0.2624, 0.5608, 0.7124], ["O", 0.2484, 0.066, 0.2938], ["O", 0.6093, 0.9445, 0.7059], ["O", 0.85, 0.6596, 0.6743], ["Si", 0.7679, 0.0531, 0.2531], ["O", 0.9354, 0.0928, 0.508], ["O", 0.0756, 0.2643, 0.8713], ["O", 0.5313, 0.4868, 0.0279], ["O", 0.218, 0.7012, 0.5591], ["O", 0.7795, 0.7211, 0.4113], ["O", 0.2196, 0.8576, 0.37], ["O", 0.1278, 0.5527, 0.9698], ["O", 0.9659, 0.7723, 0.3055], ["O", 0.8983, 0.5584, 0.3082], ["O", 0.8744, 0.3487, 0.8791], ["Si", 0.0469, 0.8651, 0.9938], ["Si", 0.197, 0.2821, 0.9153], ["O", 0.7693, 0.107, 0.3759], ["Si", 0.2444, 0.8601, 0.843], ["Si", 0.9412, 0.5862, 0.6107], ["Si", 0.4784, 0.1882, 0.4322], ["O", 0.4411, 0.4372, 0.2574], ["Si", 0.3237, 0.0945, 0.8059], ["O", 0.4763, 0.8674, 0.2864], ["O", 0.9612, 0.6404, 0.4904], ["O", 0.331, 0.5543, 0.0344], ["Si", 0.5638, 0.961, 0.3279], ["Si", 0.3418, 0.5029, 0.619], ["O", 0.5511, 0.2756, 0.357], ["O", 0.6527, 0.1195, 0.8243], ["O", 0.1828, 0.7655, 0.7661], ["Si", 0.2422, 0.6155, 0.4576], ["Si", 0.8679, 0.1759, 0.4362], ["O", 0.3697, 0.8238, 0.8606], ["Si", 0.8468, 0.3267, 0.6342], ["O", 0.025, 0.8883, 0.1224], ["O", 0.1919, 0.3506, 0.0477], ["O", 0.4277, 0.8807, 0.0625], ["Si", 0.4683, 0.8293, 0.9486], ["O", 0.3773, 0.3785, 0.6423], ["Al", 0.4169, 0.8025, 0.177], ["O", 0.6569, 0.9035, 0.3996], ["O", 0.1774, 0.8752, 0.9585], ["Al", 0.0376, 0.0389, 0.5774], ["Si", 0.6997, 0.809, 0.4779], ["Si", 0.4344, 0.2605, 0.6642], ["Si", 0.2402, 0.7396, 0.3089], ["Si", 0.178, 0.6601, 0.6818], ["Si", 0.9491, 0.2528, 0.8246], ["O", 0.9413, 0.2338, 0.3359], ["O", 0.6049, 0.3203, 0.153], ["Si", 0.5708, 0.0096, 0.8178], ["Si", 0.7266, 0.6177, 0.7157], ["Si", 0.2356, 0.4817, 0.9806], ["O", 0.3303, 0.1768, 0.7021], ["O", 0.3474, 0.2155, 0.4143], ["O", 0.3473, 0.6637, 0.3723], ["O", 0.6408, 0.0186, 0.229], ["O", 0.0086, 0.7373, 0.9675], ["O", 0.8474, 0.9443, 0.2409], ["O", 0.4457, 0.0554, 0.8294], ["O", 0.9565, 0.5766, 0.1048], ["O", 0.4448, 0.5897, 0.5985], ["O", 0.4993, 0.2089, 0.5596], ["O", 0.1532, 0.0217, 0.4967], ["O", 0.9276, 0.5542, 0.8916], ["O", 0.2085, 0.281, 0.2582], ["O", 0.872, 0.3754, 0.1886], ["Si", 0.505, 0.3181, 0.2398], ["O", 0.7665, 0.8621, 0.5804], ["O", 0.0568, 0.6006, 0.6731], ["Si", 0.6441, 0.2556, 0.8029], ["Si", 0.463, 0.5939, 0.0495], ["O", 0.5734, 0.9087, 0.9069], ["O", 0.821, 0.1512, 0.172], ["O", 0.8996, 0.127, 0.8481], ["O", 0.246, 0.9835, 0.7842], ["O", 0.7368, 0.5225, 0.8082], ["O", 0.6522, 0.3174, 0.9163], ["O", 0.4707, 0.6537, 0.1759], ["O", 0.2702, 0.4944, 0.5049], ["O", 0.891, 0.4569, 0.6135], ["O", 0.7605, 0.4779, 0.0199], ["O", 0.8132, 0.9245, 0.7814], ["O", 0.9783, 0.9456, 0.9182], ["O", 0.8223, 0.2753, 0.5152], ["Si", 0.5635, 0.6107, 0.5349], ["Si", 0.97, 0.8946, 0.2442], ["O", 0.7368, 0.2992, 0.71], ["O", 0.4078, 0.2187, 0.2095], ["O", 0.1556, 0.6401, 0.3609], ["O", 0.049, 0.978, 0.3149], ["Si", 0.7184, 0.8661, 0.7062], ["O", 0.5897, 0.7458, 0.5289], ["Si", 0.8166, 0.4724, 0.9015], ["Si", 0.9102, 0.2469, 0.2088], ["Si", 0.9472, 0.4904, 0.2045], ["Al", 0.4633, 0.5733, 0.3057], ["O", 0.0113, 0.9978, 0.7072], ["O", 0.9523, 0.2689, 0.6925], ["O", 0.0291, 0.235, 0.1404], ["O", 0.2688, 0.1707, 0.908], ["Si", 0.9015, 0.6751, 0.3793], ["O", 0.554, 0.5659, 0.4113], ["O", 0.4976, 0.6966, 0.9677], ["Si", 0.9248, 0.9967, 0.811], ["Si", 0.3029, 0.1934, 0.2922], ["O", 0.0752, 0.4442, 0.2136]]}, "run_times": ["r²SCAN and HSE06 on the channel's crystal in our DFT code (8 atoms): 279 s on 16 vCPUs (AMD EPYC).", "melt, quench and vibrations of the glass with PET-MAD, 6 runs (118 atoms): 2,426 to 2,746 s each on 4 vCPUs (AMD EPYC).", "r²SCAN relaxation of the glass in our DFT code, 6 runs (118 atoms): 82 to 181 s each on 16 vCPUs (AMD EPYC, Intel Xeon).", "levels of the glass in our DFT code, once with HSE06 and twice with dielectric-dependent PBE0, 6 runs (118 atoms): 219 to 574 s each on 16 vCPUs (AMD EPYC, Intel Xeon).", "melt and quench of the insulator on the channel with PET-MAD, 10 runs (262 atoms): 736 to 3,142 s each on 16 vCPUs (AMD EPYC, Intel Xeon).", "r²SCAN relaxation of the stack in our DFT code, 10 runs (262 atoms): 263 to 1,569 s each on 16 vCPUs (AMD EPYC, Intel Xeon)."]}